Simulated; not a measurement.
{"formula": "C16H28CoN10O10", "space_group": "P-1", "property": "band gap", "method": {"name": "HSE06, without phonons or spin–orbit coupling", "program": "dft", "known_error": "In our tests on 44 magnetic insulators of 3d metals, HSE06 missed the measured gap, mostly an edge of absorption, by 0.7 eV on average, and was usually too wide."}, "notes": ["Excitations within a partly filled d shell can absorb light far below this gap.", "Coordinates of k are in the reciprocal axes of the conventional cell.", "The remaining notes are on the crystal's structure and ground state.", "r²SCAN+rVV10 can choose the wrong magnetic order, or give one to a crystal that really has none."], "caution": "The crystal's structure or ground state is in some doubt; see the notes after the results.", "values": {"band_gap_eV": 4.72, "gap_type": "direct", "valence_top_at": "zone-boundary point k = (0.5, 0, 0)", "conduction_bottom_at": "zone-boundary point k = (0.5, 0, 0)", "least_direct_gap_eV": 4.72}, "structure": {"cell": {"a": 7.48, "b": 8.971, "c": 9.062, "alpha": 95.72, "beta": 107.04, "gamma": 95.85}, "sites": [["Co", "1a", 0, 0, 0], ["C", "2i", 0.0702, 0.8582, 0.3107], ["C", "2i", 0.1411, 0.7916, 0.5823], ["C", "2i", 0.246, 0.0735, 0.3506], ["C", "2i", 0.2566, 0.6649, 0.5982], ["C", "2i", 0.2755, 0.0234, 0.4924], ["C", "2i", 0.4016, 0.6377, 0.7224], ["C", "2i", 0.435, 0.3138, 0.8609], ["C", "2i", 0.4512, 0.6012, 0.228], ["O", "2i", 0.0098, 0.5441, 0.8179], ["O", "2i", 0.1108, 0.2268, 0.057], ["O", "2i", 0.247, 0.9578, 0.9468], ["O", "2i", 0.3083, 0.3762, 0.8972], ["O", "2i", 0.4776, 0.1861, 0.892], ["N", "2i", 0.1173, 0.9696, 0.2377], ["N", "2i", 0.1629, 0.8866, 0.465], ["N", "2i", 0.2128, 0.5412, 0.4886], ["N", "2i", 0.3209, 0.4396, 0.5381], ["N", "2i", 0.4365, 0.498, 0.6796], ["H", "2i", 0.0294, 0.2421, 0.7421], ["H", "2i", -0.0078, 0.7447, 0.55], ["H", "2i", 0.0497, 0.3052, 0.1015], ["H", "2i", 0.0577, 0.4894, 0.2933], ["H", "2i", 0.1291, 0.5038, 0.8415], ["H", "2i", 0.1804, 0.2776, 0.9951], ["H", "2i", 0.1755, 0.8633, 0.6939], ["H", "2i", 0.3042, 0.1781, 0.3232], ["H", "2i", 0.3313, 0.9016, 0.0178], ["H", "2i", 0.3264, 0.0468, 0.9333], ["H", "2i", 0.364, 0.0701, 0.6081], ["H", "2i", 0.3242, 0.5355, 0.1455], ["H", "2i", 0.4088, 0.6806, 0.306], ["H", "2i", 0.4765, 0.703, 0.834]], "relaxed_in": "r²SCAN+rVV10", "starting_structure": "a measured one from the Crystallography Open Database"}, "ground_state": {"method": "r²SCAN+rVV10", "program": "dft", "energy_above_hull_meV_per_atom": 192, "band_gap_eV": 1.88, "magnetic_order": "ferromagnetic", "kind_of_order_is_decided_in_this_method": false}, "notes_on_the_results": {"notes": ["Both edges belong to the minority spin.", "The valence bands are as high at the zone-boundary point k = (0.5, −0.5, 0), to within 0.01 eV.", "The conduction bands are as low at the zone-boundary point k = (0.5, 0, −0.5), to within 0.01 eV.", "The remaining notes are on the crystal's structure and ground state.", "Its volume ends 7% smaller than in the measured structure from which it began. The calculation leaves out thermal and zero-point expansion.", "The magnetic order is undecided, since the lowest states are too close to rank with confidence. The spins lie 7.5 Å or more apart and hardly couple, so they would be paramagnetic at all but the lowest temperatures."]}, "run_times": {"this_property": ["HSE06 single point with band energies (65 atoms, 18 k-points, bands at 9 k-points, spin-polarised): 3.6 min on 32 vCPUs (Intel Xeon)."]}}